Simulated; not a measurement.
{"formula": "CuMg14ZnO16", "space_group": "Pmmm", "property": "orbital make-up of the electronic states", "method": {"name": "r²SCAN+U (U = 3 eV on Cu), with Löwdin's projections of the states", "program": "our DFT code", "known_error": "In our tests on eleven compounds of Cr to Ni, VASP's U, which acts on other orbitals than our DFT code's, gave the d states 1 to 9 points more of the valence edge, in one made the lowest empty state another band's, and moved the d states' centre up by up to 0.4 eV and the anion's p down by up to 0.6 in the five where those were compared, while another choice of orbitals often changes a share by 10 to 60% of itself."}, "notes": ["Our DFT code projects the states on free atoms' orbitals, made orthogonal by Löwdin's method, and our own script averages over energy, so counts and shares are approximate.", "A shell's centre is the mean energy of the middle 80% of its filled states, over all its element's atoms, and its marks are the means around their 10% and 90% points. Its count includes its share of the bonds, so a formally empty shell has one too.", "What a shell has below the lowest energy that is counted, as in the 2s bands of N, O and F, is left out, so its count can be short.", "In our tests against measurement (in arXiv:1505.05245 and arXiv:2007.11150), r²SCAN put the d states of Zn and Cd 1.6 to 3.2 eV too high.", "Energies are from the valence-band top, and states are counted down to −12 eV, or −17 for Zn 3d. A shell may have gaps between its marks, so its centre is a mean and needn't be a level. Weight in a distant band can pull a mark far out, and the centre too.", "The U lowers the filled states of the shell that it acts on and raises the empty ones, so these figures depend on its size.", "The shares of the highest filled and the lowest empty state are means over any states that are degenerate with them. Those within 0.3 eV can differ, since a flatter band nearby can outweigh that state.", "The rest of the states lies in shells that aren't named, such as most elements' outer s, or in no orbital, as between the atoms. Most metals' empty p shells aren't projected on, so their neighbours' counts and shares take in part of that weight.", "The remaining notes are on the crystal's structure and ground state.", "In our tests on ten oxides and oxychlorides of divalent Cu, the gap in r²SCAN with a U missed measured ones by 0.4 eV on average, and was from 1.0 too narrow to 0.4 too wide.", "r²SCAN+U can choose the wrong magnetic order, or give one to a crystal that really has none."], "caution": "The crystal's structure or ground state is in some doubt; see the notes after the results.", "values": {"filled_shells": {"Cu 3d": {"electrons_per_atom": 9.2, "centre_eV": -3.76, "lower_mark_eV": -5.7, "upper_mark_eV": -1.4}, "Zn 3d": {"electrons_per_atom": 9.9, "centre_eV": -5.37, "lower_mark_eV": -6.1, "upper_mark_eV": -3.2}, "O 2p": {"electrons_per_atom": 5.5, "centre_eV": -2.96, "lower_mark_eV": -5.2, "upper_mark_eV": -1.5}}, "shares_within_0.3_eV_of_the_valence_band_top_percent": {"O 2p": 61, "Cu 3d": 35, "the rest": 3}, "shares_within_0.3_eV_of_the_conduction_band_bottom_percent": {"Cu 3d": 64, "O 2p": 30, "Zn 3d": 1, "the rest": 5}, "shares_of_the_highest_filled_state_percent": {"O 2p": 62, "Cu 3d": 34, "Zn 3d": 1, "the rest": 4}, "shares_of_the_lowest_empty_state_percent": {"Cu 3d": 67, "O 2p": 27, "the rest": 6}}, "structure": {"cell": {"a": 4.203, "b": 8.371, "c": 8.485}, "sites": [["Cu", "1a", 0, 0, 0], ["Mg", "1c", 0, 0, 0.5], ["Mg", "1g", 0, 0.5, 0.5], ["Mg", "2o", 0.5, 0.2473, 0], ["Mg", "2p", 0.5, 0.2498, 0.5], ["Mg", "2s", 0.5, 0, 0.2508], ["Mg", "2t", 0.5, 0.5, 0.2496], ["Mg", "4u", 0, 0.2475, 0.2507], ["Zn", "1e", 0, 0.5, 0], ["O", "1b", 0.5, 0, 0], ["O", "1d", 0.5, 0, 0.5], ["O", "1f", 0.5, 0.5, 0], ["O", "1h", 0.5, 0.5, 0.5], ["O", "2m", 0, 0.2413, 0], ["O", "2n", 0, 0.2525, 0.5], ["O", "2q", 0, 0, 0.2607], ["O", "2r", 0, 0.5, 0.2495], ["O", "4v", 0.5, 0.2504, 0.2487]], "relaxed_in": "r²SCAN+U (U = 3 eV on Cu)", "starting_structure": "a calculated one from the Materials Project"}, "ground_state": {"method": "r²SCAN+U", "program": "our DFT code", "energy_above_hull_meV_per_atom": 16, "magnetic_order": "antiferromagnetic"}, "notes_on_the_results": {"notes": ["The remaining notes are on the crystal's structure and ground state.", "The electrons with a U may settle in several states, and this is the lowest that a search found in this cell."]}, "run_times": {"this_property": ["Our DFT code, r²SCAN+U single point with density of states (64 atoms, 48 k-points, 448-point k-mesh for the density of states, spin-polarised): 4.0 min on 16 vCPUs (AMD EPYC)."]}}